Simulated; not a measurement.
{"formula": "BN", "space_group": "P6_3/mmc", "property": "relaxed structure and formation energy", "method": {"name": "r²SCAN+rVV10", "program": "dft", "known_error": "On layered crystals in our tests, it missed measured formation enthalpies by 0.08 eV per atom and volumes by 1.9% on average. Its competing phases and elements may have used one too. Put on one zero, their energies agreed within 0.13 meV per atom in nine of ten, but about one magnetic run in fifty ended in another state."}, "notes": ["A learned potential took the relaxation's first steps, and DFT finished it. No distortion of lower symmetry was looked for, except any that an order of spins or orbitals brings, so the crystal may be unstable against one.", "The hull is built from a list of measured and predicted phases of these elements, in the same method. Most of those were relaxed by a learned potential and then loosely by DFT, which in a few left the potential's cell as it was.", "The formation energy is relative to α-rhombohedral B and N₂ molecules.", "The relaxed crystal is itself among the listed phases, one from the Materials Project.", "The gap in r²SCAN+rVV10 is typically 20 to 30% too narrow, by our tests."], "structure": {"cell": {"a": 2.499, "c": 7.006}, "sites": [["B", "2c", "1/3", "2/3", 0.25], ["N", "2b", 0, 0, 0.25]], "relaxed_in": "r²SCAN+rVV10", "before_relaxation": {"source": "a calculated one from the Materials Project", "space_group": "P6_3/mmc", "cell": {"a": 2.502, "c": 7.369}, "sites": [["B", "2c", "1/3", "2/3", 0.25], ["N", "2b", 0, 0, 0.25]]}}, "values": {"formation_energy_eV_per_atom": -1.395, "energy_above_hull_meV_per_atom": 14, "cohesive_energy_eV_per_atom": 6.94, "band_gap_eV": 3.97, "gap_is_direct": false, "least_direct_gap_eV": 4.63, "density_g_per_cm3": 2.17, "volume_Å3_per_atom": 9.47, "magnetic_order": "none", "dimensions_of_bonding": 2, "is_polar": false, "nearest_neighbours_Å": {"B–N": 1.44}, "neighbours": {"B": "3 N at 1.44 Å", "N": "3 B at 1.44 Å"}, "lowest_mixture_of_other_formulas": [{"formula": "B13N2", "space_group": "R-3m", "share_of_atoms": 0.577, "formation_energy_eV_per_atom": -0.243, "structure_is_from": "the Materials Project"}, {"formula": "N2", "space_group": "P4_2/mnm", "share_of_atoms": 0.423, "formation_energy_eV_per_atom": -0.047, "structure_is_from": "the Materials Project"}], "energy_above_that_mixture_meV_per_atom": -1235}, "measured": ["Measured: band gap 6.1 eV (h-BN).", "Measured: band gap 6.0 eV (hexagonal, direct).", "Measured: band gap 6.4 eV (hexagonal, approximate).", "Measured: cohesive energy 6.6 eV per atom (hexagonal).", "Measured: density 2.27 g/cm³ (hexagonal, ceramic, sintered).", "Measured: density 2.27 g/cm³ (h-BN).", "Measured: density 2.25 g/cm³ (layered, graphite-like).", "Measured: formation enthalpy -254.4 kJ/mol (hexagonal, 298 K).", "Measured: formation enthalpy -250 kJ/mol (298 K, NIST-JANAF thermochemical tables).", "Measured: formation enthalpy -1.318 eV/atom (hexagonal, 298 K).", "Measured on BN (hexagonal layered, P63/mmc): smallest direct gap 6.36 eV (film, 300 K, photocurrent excitation spectroscopy).", "Measured on BN (hexagonal (layered), P63/mmc): smallest direct gap 6.42 eV (film, 300 K, photocurrent excitation spectroscopy).", "Measured: volume 9.04 Å³/atom (diffraction)."], "notes_on_the_results": {"notes": ["Through its 3 N, B shares corners with 6 B (B–N–B 120°).", "The strongest bonds, judged by their lengths, form layers, and the shortest contact between those is N–N at 3.50 Å.", "The crystal lies 14 meV per atom above another structure of this formula, a measured one (COD 9008997) in space group P6_3/mmc too but with its atoms arranged differently. That structure has a formation energy of −1.409 eV per atom and 8.8 Å³ per atom, and is listed with 4 atoms in its primitive cell. On its own mesh of k-points, that structure's gap is 4.8 eV in r²SCAN+rVV10.", "No moments survive from a start with parallel spins.", "The band gap is indirect, from K to M. The least direct gap lies at a point near k = (0.37, 0.27, 0). Here k is in the reciprocal axes of the conventional cell."]}, "run_times": {"relaxation_and_ground_state": ["r²SCAN+rVV10 single point (4 atoms, 243 k-points, spin-polarised): 4 s on 4 vCPUs (Intel Xeon Platinum 8375C).", "r²SCAN+rVV10 relaxation, 3 runs (4 atoms): from 3 s (324 k-points, 2 steps) to 5 s (1,350 k-points, 2 steps) on 4 vCPUs, summing to 13 s.", "r²SCAN+rVV10 single point with band energies, 3 runs (4 atoms, 324 k-points): from 2 s (bands at 14 k-points) to 3 s (bands at 33 k-points) on 4 vCPUs (AMD EPYC), summing to 8 s.", "Together these used 1.7 vCPU-minutes."]}}